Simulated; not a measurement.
{"formula": "Ba2Mg2Zn15", "space_group": "R-3m", "property": "relaxed structure and formation energy", "method": {"name": "r²SCAN", "program": "dft", "known_error": "On alloys and other crystals with few anions or none in our tests, it missed measured formation enthalpies by 0.05 eV per atom and volumes by 1.5% on average. Its competing phases and elements may have used any of our builds. Put on one zero, their energies agreed within 0.13 meV per atom in nine of ten, but about one magnetic run in fifty ended in another state."}, "notes": ["A learned potential took the relaxation's first steps, and DFT finished it. No distortion of lower symmetry was looked for, except any that an order of spins or orbitals brings, so the crystal may be unstable against one.", "The hull is built from a list of measured and predicted phases of these elements, in the same method. Most of those were relaxed by a learned potential and then loosely by DFT, which in a few left the potential's cell as it was.", "The states at the Fermi level are averaged over about 0.1 eV.", "A label such as Zn1 counts that element's sites, in the structure's order.", "The formation energy is relative to bcc Ba, hcp Mg and hcp Zn.", "Our list of phases has no other structure of this formula, so none was compared."], "structure": {"cell": {"a": 9.346, "c": 13.672}, "sites": [["Ba", "6c", 0, 0, 0.345], ["Mg", "6c", 0, 0, 0.1032], ["Zn", "9d", 0.5, 0, 0.5], ["Zn", "18f", 0.2823, 0, 0], ["Zn", "18h", 0.167, 0.833, 0.4903]], "relaxed_in": "r²SCAN", "before_relaxation": {"source": "a calculated one from the Alexandria database", "space_group": "R-3m", "cell": {"a": 9.472, "c": 13.852}, "sites": [["Ba", "6c", 0, 0, 0.3444], ["Mg", "6c", 0, 0, 0.1031], ["Zn", "9d", 0.5, 0, 0.5], ["Zn", "18f", 0.2841, 0, 0], ["Zn", "18h", 0.1662, 0.8338, 0.4887]]}}, "values": {"formation_energy_eV_per_atom": -0.159, "energy_above_hull_meV_per_atom": 68, "cohesive_energy_eV_per_atom": 1.72, "band_gap_eV": 0.0, "states_at_fermi_level_per_eV_per_atom": 0.39, "unenhanced_sommerfeld_coefficient_mJ_per_K2_per_mol_of_atoms": 0.92, "density_g_per_cm3": 6.28, "volume_Å3_per_atom": 18.14, "magnetic_order": "none", "dimensions_of_bonding": 3, "is_polar": false, "nearest_neighbours_Å": {"Zn–Zn": 2.64, "Mg–Mg": 2.82, "Ba–Mg": 3.31}, "neighbours": {"Ba": "1 Mg at 3.31 Å and 18 Zn at 3.36 to 3.64 Å", "Mg": "1 Mg at 2.82 Å, 12 Zn (3 at 2.83, 3 at 2.87 and 6 at 2.99 Å) and 1 Ba at 3.31 Å", "Zn1": "8 Zn (4 at 2.67 and 4 at 2.70 Å), 2 Mg at 2.83 Å and 2 Ba at 3.64 Å [icosahedron]", "Zn2": "8 Zn at 2.64 to 2.96 Å, 2 Mg at 2.99 Å and 2 Ba at 3.38 Å [distorted icosahedron]", "Zn3": "8 Zn at 2.70 to 2.96 Å, 1 Mg at 2.87 Å and 3 Ba (1 at 3.36, 1 at 3.52 and 1 at 3.54 Å) [distorted icosahedron]"}, "lowest_mixture_of_other_formulas": [{"formula": "BaMg4Zn9", "space_group": "I4/mcm", "share_of_atoms": 0.368, "formation_energy_eV_per_atom": -0.204, "structure_is_by_analogy": true}, {"formula": "BaZn5", "space_group": "Cmcm", "share_of_atoms": 0.355, "formation_energy_eV_per_atom": -0.26, "structure_is_from": "the Materials Project"}, {"formula": "BaZn13", "space_group": "Fm-3c", "share_of_atoms": 0.276, "formation_energy_eV_per_atom": -0.216, "structure_is_from": "the Materials Project"}], "energy_above_that_mixture_meV_per_atom": 68}, "notes_on_the_results": {"notes": ["The relaxed crystal is itself among the listed phases, one from Alexandria.", "No lower state came from starting with parallel spins."]}, "run_times": {"relaxation_and_ground_state": ["The learned potential PET-MAD, first guess at the structure, which DFT may not use (19 atoms): 9 s on 4 vCPUs (AMD EPYC).", "r²SCAN single point, 2 runs (19 atoms): 16 s (108 k-points, light settings) and 32 s (32 k-points, spin-polarised) on 4 vCPUs (Intel Xeon).", "r²SCAN single point, 3 runs (19 atoms): from 9 s (108 k-points, spin-polarised, light settings) to 10 s (7×7×7 k-mesh) on 16 vCPUs (Intel Xeon), summing to 29 s.", "r²SCAN relaxation (19 atoms, 112 k-points, 4 steps): 21 s on 16 vCPUs (Intel Xeon).", "r²SCAN single point with band energies (19 atoms, 175 k-points, bands at 92 k-points): 18 s on 16 vCPUs (Intel Xeon).", "Together these used 22 vCPU-minutes."]}}